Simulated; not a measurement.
{"formula": "Mn2ZrSe4", "space_group": "P4_122", "property": "Bader charges", "method": {"name": "r²SCAN, with Bader's analysis of the density", "program": "our DFT code", "known_error": "In our tests on over 100 crystals, our DFT code's and VASP's mean charges of an element differed by 0.01 e in the median, and by about 0.3 e at most, in perchlorates, where our DFT code's match a calculation with all the electrons."}, "notes": ["A Bader charge is not an oxidation state: in a salt it's usually smaller, and in an alloy it also counts how the atoms share the space.", "Our own script averages the atoms' charges, and gives any maximum of the density on a bond between two like atoms of a non-metal or metalloid to those atoms.", "The remaining notes are on the crystal's structure and ground state.", "r²SCAN can choose the wrong magnetic order, or give one to a crystal that really has none."], "caution": "The crystal's structure or ground state is in some doubt; see the notes after the results.", "values": {"mean_charges_e": {"Mn": 1.18, "Zr": 2.09, "Se": -1.11}, "mean_basin_volumes_Å3": {"Mn": 14.0, "Zr": 13.6, "Se": 32.0}}, "structure": {"cell": {"a": 7.847, "c": 11.012}, "sites": [["Mn", "4a", 0, 0.2483, 0], ["Mn", "4c", 0.2484, 0.2484, 0.375], ["Zr", "4b", 0.5, 0.2364, 0], ["Se", "8d", 0.0125, 0.2485, 0.7557], ["Se", "8d", 0.2533, 0.4865, 0.9946]], "relaxed_in": "r²SCAN", "starting_structure": "a calculated one from the Alexandria database"}, "ground_state": {"method": "r²SCAN", "program": "our DFT code", "energy_above_hull_meV_per_atom": 44, "magnetic_order": "ferrimagnetic"}, "notes_on_the_results": {"notes": ["The remaining notes are on the crystal's structure and ground state.", "Calculated moments can open a gap as narrow as this crystal's in one that is really a metal, as r²SCAN's do in TaSe₂, though a real gap may also be wider."]}, "run_times": {"this_property": ["Our DFT code, r²SCAN single point with Bader charges (28 atoms, 64 k-points, spin-polarised): 96 s on 16 vCPUs (AMD EPYC)."]}}